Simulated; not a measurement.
{"formula": "PbRuF6", "space_group": "P-1", "property": "Bader charges", "method": {"name": "r²SCAN, with Bader's analysis of the density", "program": "our DFT code", "known_error": "In our tests on over 100 crystals, our DFT code's and VASP's mean charges of an element differed by 0.01 e in the median, and by about 0.3 e at most, in perchlorates, where our DFT code's match a calculation with all the electrons."}, "notes": ["A Bader charge is not an oxidation state: in a salt it's usually smaller, and in an alloy it also counts how the atoms share the space.", "Our own script averages the atoms' charges, and gives any maximum of the density on a bond between two like atoms of a non-metal or metalloid to those atoms.", "The values leave out spin–orbit coupling.", "The remaining notes are on the crystal's structure and ground state.", "The magnetic orders were compared without spin–orbit coupling, which is strong on Ru, and can change which is lowest.", "r²SCAN can choose the wrong magnetic order, or give one to a crystal that really has none."], "caution": "The crystal's structure or ground state is in some doubt; see the notes after the results.", "values": {"mean_charges_e": {"Pb": 1.69, "Ru": 2.22, "F": -0.65}, "mean_basin_volumes_Å3": {"Pb": 21.7, "Ru": 10.5, "F": 15.2}}, "structure": {"cell": {"a": 4.724, "b": 5.551, "c": 5.619, "alpha": 96.33, "beta": 107.49, "gamma": 113.81}, "sites": [["Pb", "1a", 0, 0, 0], ["Ru", "1g", 0, 0.5, 0.5], ["F", "2i", 0.115, 0.2646, 0.6845], ["F", "2i", 0.2296, 0.4725, 0.2756], ["F", "2i", 0.3765, 0.8268, 0.7585]], "relaxed_in": "r²SCAN", "starting_structure": "a calculated one, made by putting other elements into a structure from the Materials Project or the Crystallography Open Database and relaxing it with the learned potential PET-OMat"}, "ground_state": {"method": "r²SCAN", "program": "our DFT code", "energy_above_hull_meV_per_atom": 14, "magnetic_order": "ferromagnetic", "kind_of_order_is_decided_in_this_method": false}, "notes_on_the_results": {"notes": ["The remaining notes are on the crystal's structure and ground state.", "The crystal's relaxation began in space group R-3 with 8 atoms in the primitive cell, and didn't keep that symmetry.", "The crystal lies 14 meV per atom above another structure of this formula, one from Alexandria in space group C2.", "The magnetic order is undecided, since the lowest states are too close to rank with confidence.", "Without a U, the gap in r²SCAN of a compound with moments on an open d shell can be several times too narrow."]}, "run_times": {"this_property": ["Our DFT code, r²SCAN single point with Bader charges (8 atoms, 336 k-points, spin-polarised): 15 s on 16 vCPUs (AMD EPYC)."]}}